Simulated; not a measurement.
{"formula": "La2MgTiO6", "space_group": "P2_1/c", "property": "the electronic and static permittivities, Born charges and optical vibrations at Γ", "method": {"name": "the dielectric response, starting from the crystal as relaxed in HSE06+D3", "program": "our DFT code", "run_in": "HSE06+D3", "by_quantity": ["birefringence: HSE06+D3, of the electrons alone, at long wavelengths; in size", "refractive index: HSE06+D3, of the electrons alone, at long wavelengths"], "in_general": "Perturbation theory gives the electronic permittivity and, except in most magnets, the Born charges. Where it can't take the ground state's functional, another stands in. Harmonic vibrations give the ions' part. Against measurements, r²SCAN's electronic permittivity was typically 5% off (HSE06's 2%), at worst 31% high or 66% low, and the top frequency 3%. Across 120 crystals, r²SCAN's static permittivity was typically 4% off below 20, and 21% above. Our DFT code gives the electrons' response and force constants. A repeat uses VASP. Our own scripts take slopes where runs give only forces or Berry phases, impose symmetry and sum rules, find the modes, and apply Gonze and Lee's formulas.", "caveats": ["Our DFT code calculated the response to a field and the vibrations at Γ by perturbation theory in HSE06+D3, for the relaxed crystal. The force constants come from a coarser k-mesh than usual, and are corrected by the change that r²SCAN shows between the two. The field's k-mesh was a little too coarse. So the response is corrected by two thirds of the change that r²SCAN shows from that mesh to a converged one, since HSE06's electronic permittivity changed by about that share in our tests."]}, "values": {"electronic_permittivity": 4.5, "static_permittivity": 27.3, "refractive_index": 2.121, "birefringence": 0.032, "lowest_optical_vibration_at_Γ_in_cm⁻¹": 88, "highest_vibration_at_Γ_without_the_longitudinal_shift_in_cm⁻¹": 754, "highest_vibration_at_Γ_with_the_longitudinal_shift_in_cm⁻¹": 754}, "structure": {"cell": {"a": 5.494, "b": 5.513, "c": 9.506, "beta": 125.23}, "sites": [["La", "4e", 0.2562, 0.0313, 0.7495], ["Mg", "2a", 0, 0, 0], ["Ti", "2d", 0.5, 0, 0.5], ["O", "4e", 0.1797, 0.016, 0.2567], ["O", "4e", 0.2642, 0.7102, 0.0403], ["O", "4e", 0.3321, 0.222, 0.0416]], "relaxed_in": "HSE06+D3", "starting_structure": "a measured one from the Crystallography Open Database"}, "notes_on_the_results": {"notes": ["Our DFT code calculated the response to a field and the vibrations at Γ by perturbation theory in HSE06+D3, for the relaxed crystal. The force constants come from a coarser k-mesh than usual, and are corrected by the change that r²SCAN shows between the two. The field's k-mesh was a little too coarse. So the response is corrected by two thirds of the change that r²SCAN shows from that mesh to a converged one, since HSE06's electronic permittivity changed by about that share in our tests. Uncorrected, its mean is 4.45.", "Electronic permittivity ε∞, with the ions held: 4.47 along b, and from 4.45 to 4.58 in the plane of a and c, with a mean of 4.50. Well below the gap and above the vibrations, the mean gives a refractive index of 2.121, and the birefringence is 0.032.", "Born charges in e, as means over directions: La +4.23, Mg +2.39, Ti +5.05, O1 −2.66 (principal values −3.37, −2.54 and −2.07), O2 −2.64 (principal values −3.27, −2.37 and −2.27), O3 −2.65 (principal values −3.43, −2.37 and −2.16).", "Static permittivity, with the ions free and the cell held: 28.7 along b, and from 25.6 to 27.5 in the plane of a and c, with a mean of 27.3. Of the 22.8 that the ions add to the mean, 5.31 comes from the vibration at 171 cm⁻¹ (kinetic energy 49% O, 35% La and 12% Ti), 4.57 from that at 173 cm⁻¹ (56% O and 30% La) and 4.22 from that at 184 cm⁻¹ (50% O, 32% La and 13% Ti). The lowest vibration that adds 0.1 or more is at 107 cm⁻¹ (89% La), and adds 0.16. The polar vibrations' mean frequency, weighted by what each adds and taken over inverse squares, is 203 cm⁻¹.", "Optical vibrations at Γ, without the longitudinal shift, run from 88 to 754 cm⁻¹, and number 57. The lowest one's kinetic energy is 84% La and 16% O, and the highest one's 100% O. With the field that a long polar wave brings, the polar vibrations reach 723 cm⁻¹ at most, so the highest frequency is still the 754 of one that isn't polar."]}, "run_times": {"this_calculation": ["Our DFT code, HSE06+D3 DFPT Γ-point phonons with their ground state (20 atoms, 18 k-points): 27 min on 16 vCPUs (Intel Xeon).", "Our DFT code, r²SCAN DFPT Γ-point phonons with their ground state, 2 runs (20 atoms): 2.4 min (18 k-points) and 4.9 min (36 k-points) on 16 vCPUs (AMD EPYC).", "Our DFT code, HSE06 single point (20 atoms, 12 k-points): 42 s on 16 vCPUs (AMD EPYC).", "Our DFT code, HSE06 DFPT permittivity and Born charges with their ground state (20 atoms, 12 k-points): 4.0 min on 16 vCPUs (AMD EPYC).", "Our DFT code, r²SCAN DFPT permittivity and Born charges with their ground state, 2 runs (20 atoms): 49 s (12 k-points) and 88 s (36 k-points, 144-point k-mesh for the field's response in a reduced basis) on 16 vCPUs.", "Together these used 11 vCPU-hours."]}}